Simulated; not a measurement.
{"formula": "Y2Co3Al9", "space_group": "C2/c", "property": "Bader charges", "method": {"name": "r²SCAN, with Bader's analysis of the density", "program": "our DFT code", "known_error": "In our tests on over 100 crystals, our DFT code's and VASP's mean charges of an element differed by 0.01 e in the median, and by about 0.3 e at most, in perchlorates, where our DFT code's match a calculation with all the electrons."}, "notes": ["Sites are numbered by element in the order of the structure's list, and are given only where an element's atoms differ by 0.05 e or more.", "A Bader charge is not an oxidation state: in a salt it's usually smaller, and in an alloy it also counts how the atoms share the space.", "Our own script averages the atoms' charges, and gives any maximum of the density on a bond between two like atoms of a non-metal or metalloid to those atoms.", "Electrons between the atoms, as in an electride, count as an atom's unless the density has a maximum there."], "values": {"mean_charges_e": {"Y": 1.47, "Co": -3.49, "Al": 0.84}, "charges_of_unlike_sites_e": {"Co1": -3.44, "Co2": -3.52, "Al1": 0.62, "Al2": 0.92, "Al3": 1.1, "Al4": 0.55, "Al5": 0.89}, "mean_basin_volumes_Å3": {"Y": 15.1, "Co": 27.1, "Al": 11.8}}, "structure": {"cell": {"a": 12.807, "b": 7.326, "c": 10.211, "beta": 114.78}, "sites": [["Y", "8f", 0.1698, 0.0834, 0.2494], ["Co", "4c", 0.25, 0.25, 0], ["Co", "8f", 0.0858, 0.2432, 0.501], ["Al", "4e", 0, 0.3651, 0.25], ["Al", "8f", 0.0602, 0.081, 0.9294], ["Al", "8f", 0.0978, 0.4146, 0.043], ["Al", "8f", 0.1056, 0.3135, 0.7473], ["Al", "8f", 0.2269, 0.4164, 0.4328]], "relaxed_in": "r²SCAN", "starting_structure": "a calculated one from the Alexandria database"}, "ground_state": {"method": "r²SCAN", "program": "our DFT code", "energy_above_hull_meV_per_atom": 0, "magnetic_order": "none"}, "run_times": {"this_property": ["Our DFT code, r²SCAN single point with Bader charges (28 atoms, 240 k-points): 43 s on 16 vCPUs (AMD EPYC)."]}}